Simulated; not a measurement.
{"formula": "Ca2Ir5Ga4", "space_group": "Fmmm", "property": "electric field gradients and quadrupole couplings", "method": {"name": "r²SCAN", "program": "dft", "known_error": "These runs use's own PAW data, which differ from the ground state's."}, "notes": ["The gradients are for atoms at rest. Vzz is the tensor's principal value of largest size. A coupling is the size of eQVzz/h, for the isotope's tabulated quadrupole moment Q (Stone, IAEA, INDC(NDS)-0833, 2021). A site's number counts its element's sites in the structure's order.", "Spin–orbit coupling is left out, which can move the gradients at and beside Ir. In our tests it moved some heavy elements' by next to nothing, and Bi's in Bi₂Se₃ by over half."], "caution": "Some of these results are doubtful; see the notes after them.", "structure": {"cell": {"a": 5.657, "b": 9.612, "c": 14.788}, "sites": [["Ca", "8i", 0, 0, 0.3775], ["Ir", "4a", 0, 0, 0], ["Ir", "8e", 0.25, 0.25, 0], ["Ir", "8f", 0.25, 0.25, 0.25], ["Ga", "16m", 0, 0.1575, 0.131]], "relaxed_in": "r²SCAN", "starting_structure": "a calculated one from the Alexandria database"}, "values": {"sites": {"Ca": {"Vzz_1e21_V_per_m2": -1.44, "asymmetry": 0.5, "isotope": "43Ca", "quadrupole_coupling_size_MHz": 1.42, "highest_NQR_line_MHz": 0.297}, "Ir1": {"Vzz_1e21_V_per_m2": 13.6, "asymmetry": 0.7, "Vzz_axis": "along a", "isotope": "191Ir", "quadrupole_coupling_size_MHz": 268, "highest_NQR_line_MHz": 145}, "Ir2": {"Vzz_1e21_V_per_m2": -21.4, "asymmetry": 0.19, "Vzz_axis": "at 51° to its shortest bond (to Ga)", "isotope": "191Ir", "quadrupole_coupling_size_MHz": 422, "highest_NQR_line_MHz": 212}, "Ir3": {"Vzz_1e21_V_per_m2": -37.3, "asymmetry": 0.24, "Vzz_axis": "along a", "isotope": "191Ir", "quadrupole_coupling_size_MHz": 736, "highest_NQR_line_MHz": 371}, "Ga": {"Vzz_1e21_V_per_m2": -11.8, "asymmetry": 0.68, "isotope": "69Ga", "quadrupole_coupling_size_MHz": 48.6, "highest_NQR_line_MHz": 26.1}}}, "ground_state": {"method": "r²SCAN", "program": "dft", "energy_above_hull_meV_per_atom": 75, "magnetic_order": "none"}, "notes_on_the_results": {"notes": ["By Löwdin's projections in the DFT code, Ir1's d orbitals hold 8.10 electrons, and dxy + dx²−y² − (dxz + dyz)/2 − dz² is −0.21, with z along the axis of Vzz; Ir2's d orbitals hold 8.14 electrons, and dxy + dx²−y² − (dxz + dyz)/2 − dz² is +0.27, with z along the axis of Vzz; Ir3's d orbitals hold 8.20 electrons, and dxy + dx²−y² − (dxz + dyz)/2 − dz² is +0.22, with z along the axis of Vzz. These counts move charge from anions to cations, so they compare only between sites with like neighbours, and to about 0.03 electron. A positive imbalance makes Vzz more positive, but uneven p orbitals, which aren't counted, often outweigh it.", "The gradient at Ir1, Ir2 and Ir3 is less sure than the known error says.", "At Ca and Ga, a coarser mesh of k-points may change the gradient by up to a quarter, or by 0.04 × 10²¹ V/m² where it is small."]}, "run_times": {"this_property": ["r²SCAN single point with electric field gradients (11 atoms, 980 k-points): 2.6 min on 4 vCPUs (Intel Xeon).", "r²SCAN single point with electric field gradients on a coarser k-mesh as a check (11 atoms, 448 k-points): 53 s on 4 vCPUs (Intel Xeon).", "r²SCAN single point (11 atoms, 448 k-points): 85 s on 4 vCPUs (Intel Xeon).", "Together these used 20 vCPU-minutes."]}}